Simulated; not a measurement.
{"formula": "K2InP2S7", "space_group": "C2/m", "property": "Bader charges", "method": {"name": "r²SCAN+rVV10, with Bader's analysis of the density", "program": "our DFT code", "known_error": "In our tests on over 100 crystals, our DFT code's and VASP's mean charges of an element differed by 0.01 e in the median, and by about 0.3 e at most, in perchlorates, where our DFT code's match a calculation with all the electrons."}, "notes": ["Sites are numbered by element in the order of the structure's list, and are given only where an element's atoms differ by 0.05 e or more.", "A Bader charge is not an oxidation state: in a salt it's usually smaller, and in an alloy it also counts how the atoms share the space.", "Our own script averages the atoms' charges, and gives any maximum of the density on a bond between two like atoms of a non-metal or metalloid to those atoms.", "The remaining notes are on the crystal's structure and ground state.", "The gap in r²SCAN+rVV10 is typically 20 to 30% too narrow, by our tests."], "values": {"mean_charges_e": {"K": 0.85, "In": 1.45, "P": 1.5, "S": -0.88}, "charges_of_unlike_sites_e": {"P1": 1.42, "P2": 1.57, "S1": -0.96, "S2": -0.92, "S3": -0.84, "S4": -0.86, "S5": -0.86}, "mean_basin_volumes_Å3": {"K": 21.9, "In": 15.1, "P": 10.6, "S": 31.6}}, "structure": {"cell": {"a": 14.069, "b": 10.632, "c": 8.605, "beta": 109.15}, "sites": [["K", "8j", 0.1713, 0.2157, 0.6592], ["In", "4g", 0, 0.3116, 0], ["P", "4i", 0.0625, 0, 0.9419], ["P", "4i", 0.3893, 0, 0.6801], ["S", "4i", 0.006, 0, 0.6989], ["S", "4i", 0.267, 0, 0.4805], ["S", "4i", 0.3575, 0, 0.9032], ["S", "8j", 0.029, 0.3378, 0.3077], ["S", "8j", 0.1467, 0.1563, 0.0374]], "relaxed_in": "r²SCAN+rVV10", "starting_structure": "a measured one from the Crystallography Open Database"}, "ground_state": {"method": "r²SCAN+rVV10", "program": "our DFT code", "energy_above_hull_meV_per_atom": 0, "magnetic_order": "none"}, "run_times": {"this_property": ["Our DFT code, r²SCAN+rVV10 single point with Bader charges (24 atoms, 75 k-points): 19 s on 16 vCPUs (AMD EPYC)."]}}